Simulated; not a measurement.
{"formula": "Rb2Cu4Cm4S9", "space_group": "C2/m", "property": "electric field gradients and quadrupole couplings", "method": {"name": "r²SCAN", "program": "dft", "known_error": "In our tests on 74 crystals, none a known magnet or with a U, 83 quadrupole couplings lay typically 10% from the measured ones, but small ones can be far off, and in four salts with nearly degenerate d orbitals Fe's Mössbauer splittings were mostly 1.6 to 3 times too large."}, "notes": ["The gradients are for atoms at rest. Vzz is the tensor's principal value of largest size. A coupling is the size of eQVzz/h, for the isotope's tabulated quadrupole moment Q (Stone, IAEA, INDC(NDS)-0833, 2021). A site's number counts its element's sites in the structure's order.", "Spin–orbit coupling is left out, which can move the gradients at and beside Cm. In our tests it moved some heavy elements' by next to nothing, and Bi's in Bi₂Se₃ by over half.", "The gradients are those of the magnetic state, whose order, uneven filling of the orbitals or slight distortion can give a site a gradient or an asymmetry that the structure's symmetry forbids. Where it makes a site's atoms differ, the largest is given. An NQR line leaves out the hyperfine field of that order, which would split it.", "The remaining notes are on the crystal's structure and ground state.", "Nearly all the compounds of Cm from which the hull is built are copies of like elements' compounds, so a missing competing phase is likelier than usual.", "r²SCAN can choose the wrong magnetic order, or give one to a crystal that really has none."], "caution": "Some of these results are doubtful; see the notes after them.", "structure": {"cell": {"a": 13.99, "b": 4.005, "c": 16.219, "beta": 109.13}, "sites": [["Rb", "4i", 0.0264, 0, 0.7691], ["Cu", "4i", 0.2483, 0, 0.2275], ["Cu", "4i", 0.4332, 0, 0.5406], ["Cm", "4i", 0.2322, 0, 0.6037], ["Cm", "4i", 0.3457, 0, 0.9465], ["S", "2a", 0, 0, 0], ["S", "4i", 0.1359, 0, 0.4263], ["S", "4i", 0.2986, 0, 0.1029], ["S", "4i", 0.3399, 0, 0.7773], ["S", "4i", 0.3928, 0, 0.3758]], "relaxed_in": "r²SCAN", "starting_structure": "a guess, made by putting other elements into another crystal's structure, with its cell estimated from like compounds, by learned potentials and a fit to DFT's volumes"}, "values": {"sites": {"Rb": {"Vzz_1e21_V_per_m2": -3.18, "asymmetry": 0.68, "isotope": "87Rb", "quadrupole_coupling_size_MHz": 10.3, "highest_NQR_line_MHz": 5.5}, "Cu1": {"Vzz_1e21_V_per_m2": 4.47, "asymmetry": 0.85, "Vzz_axis": "towards a neighbouring S", "isotope": "63Cu", "quadrupole_coupling_size_MHz": 23.8, "highest_NQR_line_MHz": 13.2}, "Cu2": {"Vzz_1e21_V_per_m2": 2.03, "asymmetry": 0.81, "Vzz_axis": "at 65° to its shortest bond (to S)", "isotope": "63Cu", "quadrupole_coupling_size_MHz": 10.8, "highest_NQR_line_MHz": 5.95}, "Cm1": {"Vzz_1e21_V_per_m2": null}, "Cm2": {"Vzz_1e21_V_per_m2": null}, "S1": {"Vzz_1e21_V_per_m2": -1.59, "asymmetry": 0.54, "isotope": "33S", "quadrupole_coupling_size_MHz": 2.67, "highest_NQR_line_MHz": 1.4}, "S2": {"Vzz_1e21_V_per_m2": -5.64, "asymmetry": 1.0, "isotope": "33S", "quadrupole_coupling_size_MHz": 9.46, "highest_NQR_line_MHz": 5.46}, "S3": {"Vzz_1e21_V_per_m2": 3.55, "asymmetry": 0.4, "isotope": "33S", "quadrupole_coupling_size_MHz": 5.96, "highest_NQR_line_MHz": 3.06}, "S4": {"Vzz_1e21_V_per_m2": 5.37, "asymmetry": 0.6, "isotope": "33S", "quadrupole_coupling_size_MHz": 9.01, "highest_NQR_line_MHz": 4.76}, "S5": {"Vzz_1e21_V_per_m2": 9.16, "asymmetry": 0.49, "isotope": "33S", "quadrupole_coupling_size_MHz": 15.4, "highest_NQR_line_MHz": 7.99}}}, "ground_state": {"method": "r²SCAN", "program": "dft", "energy_above_hull_meV_per_atom": 9, "magnetic_order": "antiferromagnetic"}, "notes_on_the_results": {"notes": ["In 10²¹ V/m², Vzz comes out as −14.8 (asymmetry 0.46) at Cm1 and +3.54 (asymmetry 0.27) at Cm2. That isn't given as a value, since the f shell may be partly filled, and this calculation can't be relied on for which of its orbitals are filled.", "By Löwdin's projections, Cu1's d orbitals hold 9.79 electrons, and dxy + dx²−y² − (dxz + dyz)/2 − dz² is +0.01, with z along the axis of Vzz; Cu2's d orbitals hold 9.79 electrons, and dxy + dx²−y² − (dxz + dyz)/2 − dz² is −0.01, with z along the axis of Vzz. These counts move charge from anions to cations, so they compare only between sites with like neighbours, and to about 0.03 electron. A positive imbalance makes Vzz more positive, but uneven p orbitals, which aren't counted, often outweigh it.", "Where the asymmetry is near 1, Vzz's sign and axis say little.", "The remaining notes are on the crystal's structure and ground state.", "The crystal's relaxation began in space group P-1 with 19 atoms in the primitive cell, and ended within 0.03 Å of the higher symmetry of space group C2/m.", "At its size, the gap in r²SCAN is typically 20 to 40% too narrow, by our tests, and can be under half the real one."]}, "run_times": {"this_property": ["r²SCAN single point with electric field gradients (19 atoms, 100 k-points, spin-polarised): 1.7 min on 16 vCPUs (AMD EPYC).", "r²SCAN single point (19 atoms, 100 k-points, spin-polarised): 1.9 min on 16 vCPUs (AMD EPYC).", "Together these used 59 vCPU-minutes."]}}